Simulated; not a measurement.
{"formula": "La4Te2SeS", "space_group": "P2/m", "property": "band gap", "method": {"name": "HSE06, without phonons or spin–orbit coupling, but for the values that name the coupling", "program": "dft", "known_error": "In our tests HSE06 closed several narrow gaps, of up to 0.3 eV, and an optical one of 0.75 eV. A zero can also be false where the real crystal has a lower symmetry."}, "notes": ["The calculation keeps the crystal's symmetry, so it could miss a gap that needs orbitals or charges to order, or atoms to pair."], "values": {"band_gap_eV": 0.0, "band_gap_with_spin_orbit_eV": 0.0}, "structure": {"cell": {"a": 7.567, "b": 4.369, "c": 7.712, "beta": 109.09}, "sites": [["La", "2m", 0.2479, 0, 0.7179], ["La", "2n", 0.2698, 0.5, 0.2861], ["Te", "1a", 0, 0, 0], ["Te", "1e", 0.5, 0.5, 0], ["Se", "1f", 0, 0.5, 0.5], ["S", "1g", 0.5, 0, 0.5]], "relaxed_in": "r²SCAN+rVV10", "starting_structure": "a calculated one from the Alexandria database"}, "ground_state": {"method": "r²SCAN+rVV10", "program": "dft", "energy_above_hull_meV_per_atom": 3, "band_gap_eV": 0.0, "band_gap_with_spin_orbit_eV": 0.0, "magnetic_order": "none"}, "notes_on_the_results": {"notes": ["When HSE06 is made self-consistent with spin–orbit coupling, there is still no gap."]}, "run_times": {"this_property": ["HSE06 single point with band energies (8 atoms, 54 k-points, bands at 13 k-points): 39 s on 16 vCPUs (Intel Xeon).", "r²SCAN+SOC single point with band energies (8 atoms, 120 k-points, with a search for the band edges over many further k-points): 47 s on 16 vCPUs (Intel Xeon).", "HSE06+SOC single point with band energies (8 atoms, 54 k-points, bands at 5 k-points): 8.2 min on 16 vCPUs (Intel Xeon).", "r²SCAN single point (8 atoms, 36 k-points): 14 s on 4 vCPUs (Intel Xeon).", "r²SCAN single point (8 atoms, 384 k-points): 18 s on 16 vCPUs (Intel Xeon).", "r²SCAN single point with band energies (8 atoms, 200 k-points, bands at 269 k-points): 19 s on 16 vCPUs (Intel Xeon).", "Together these used 2.8 vCPU-hours."]}}